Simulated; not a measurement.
{"formula": "ZnSnO3", "space_group": "R-3", "property": "large polarons", "method": {"name": "r²SCAN, by Fröhlich's model and Feynman's solution of it, from the band masses, the Born charges and the vibrations at Γ", "program": "dft", "known_error": "In our tests on six simple semiconductors and halides, the electrons' coupling lay within 20% of the value that follows from measurements in five (listed by Devreese, arXiv:cond-mat/0004497) and was half of it in CuCl (whose measured phonon we took from memory), and holes, edges of d or f bands and compounds of Pb, Bi or Po weren't tested."}, "notes": ["Spin–orbit coupling is left out. Where an edge is made of the levels of Sn, other than s levels, it can change that carrier's mass severalfold, and the other values change with the mass.", "Masses are in electron masses, at the polar phonons' energy from each band edge, and α is the Fröhlich coupling. The model leaves out short-range forces, which can trap a carrier whatever its α.", "Here k is in the reciprocal vectors of the cell that is given.", "The remaining notes are on the crystal's structure and ground state.", "A real form can lie above another if it is made at high pressure or temperature. DFT can also misrank two forms, as r²SCAN puts rutile above anatase, and hcp Co above bcc.", "The gap of an oxide of Zn, Cd, In or tetravalent Sn in r²SCAN is often half the real one."], "caution": "The crystal's structure or ground state is in some doubt; see the notes after the results.", "values": {"electron_frohlich_coupling": 1.14, "electron_polaron_binding_meV": 74, "electron_polaron_mass_m_e": 0.28, "hole_frohlich_coupling": 4.47, "hole_polaron_binding_meV": 310, "hole_polaron_mass_m_e": null, "mean_longitudinal_polar_phonon_meV": 64}, "structure": {"cell": {"a": 5.299, "c": 14.06}, "sites": [["Zn", "6c", 0, 0, 0.1352], ["Sn", "6c", 0, 0, 0.3503], ["O", "18f", 0.0074, 0.3061, 0.2519]], "relaxed_in": "r²SCAN", "starting_structure": "a calculated one from the Materials Project"}, "ground_state": {"method": "r²SCAN", "program": "dft", "energy_above_hull_meV_per_atom": 55, "magnetic_order": "none"}, "notes_on_the_results": {"notes": ["ε∞ is 4.26 and ε₀ is 13.8, and 1/ε∞ − 1/ε₀, as a mean over directions, is 0.161. The longitudinal polar modes that screen most lie between 29 and 80 meV.", "Electrons, at Γ: the conductivity mass is 0.23, and α uses ⟨√m⟩² = 0.23. Summed over the polar modes, α is 1.14, and with a mean phonon of 64 meV the length √(ħ/2mω) is 16.2 Å. The polaron is bound by 74.3 meV, and its mass is 0.28.", "Holes, at a point near k = (0.26, −0.12, 0.35): the conductivity mass is 3.8, and α uses ⟨√m⟩² = 3.6. Summed over the polar modes, α is 4.47, and with a mean phonon of 65 meV the length √(ħ/2mω) is 4.0 Å. The polaron is bound by 310 meV, and its mass is 15. With the band's anisotropy, the coupling adds to the polaron's mass, to first order, as α = 5.47 would in a round band. By direction and band, the masses run from about 1.6 to 13 or more, so one mass stands for them only roughly. So heavy a carrier, with so short a length, may really be a small polaron, which this model doesn't describe. The band is no ellipsoid, and by a rough estimate its warping could change the polaron's mass by over a fifth. So the polaron's mass counts as no value.", "Each band within 0.12 eV of an edge is calculated out to 0.4 Å⁻¹ from it, and interpolated smoothly between the calculated directions. The conductivity mass is from the carriers' mean squared speed in those bands, by Boltzmann's weights. Their kT is set to two fifths of the phonons' energy, so that a parabolic band's current would be carried at that energy.", "For the coupling and the range of masses, a band is taken as a parabola in each direction, which understates α and the polaron's mass where it flattens further out. Where it doesn't reach the phonons' energy, the parabola is fitted where it comes nearest to that, and is rough. In the coupling, a split-off band counts by its Boltzmann factor at 300 K, or is left out if it's over 0.04 eV away and flat in some direction. A polaron's mass is the conductivity mass times the factor that Feynman's whole solution gives for the ellipsoid that best fits its band.", "The remaining notes are on the crystal's structure and ground state.", "Another structure of this formula, one from the Materials Project in space group R3c, lies 23 meV per atom below the crystal."]}, "run_times": {"this_property": ["r²SCAN DFPT Γ-point phonons, permittivity and Born charges with their ground state (10 atoms, 5×5×5 k-mesh, 6×6×6 k-mesh for the field's response in a reduced basis): 4.9 min on 16 vCPUs (Intel Xeon).", "r²SCAN single point with band energies, 2 runs (10 atoms, 98 k-points): 3 s (bands at 1 k-point) and 6 s (bands at 77 k-points) on 4 vCPUs (AMD EPYC).", "r²SCAN single point with band energies (10 atoms, 98 k-points, bands at 393 k-points): 11 s on 16 vCPUs (Intel Xeon).", "Together these used 81 vCPU-minutes."]}}